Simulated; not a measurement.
{"formula": "BiMgO(PO4)", "space_group": "P2_1/c", "property": "electric field gradients and quadrupole couplings", "method": {"name": "r²SCAN", "program": "dft", "known_error": "In our tests on 74 crystals, 83 quadrupole couplings of various elements lay typically 10% from the measured ones, and within 25% four times in five, though small ones can be far off."}, "notes": ["The gradients are for atoms at rest. Vzz is the tensor's principal value of largest size. A coupling is the size of eQVzz/h, for the isotope's tabulated quadrupole moment Q (Stone, IAEA, INDC(NDS)-0833, 2021, and for Bi arXiv:2503.19488). A site's number counts its element's sites in the structure's order. The gradients are calculated with harder PAW data than usual, which can change the gradients at elements other than Bi by about a tenth.", "Spin–orbit coupling is left out, which can move the gradients at and beside Bi. In our tests it moved some heavy elements' by next to nothing, and Bi's in Bi₂Se₃ by over half.", "The remaining notes are on the crystal's structure and ground state.", "With spin–orbit coupling a gap in r²SCAN is usually too narrow, so it needn't be nearer the real one than the gap without."], "caution": "Some of these results are doubtful; see the notes after them.", "values": {"sites": {"Bi": {"Vzz_1e21_V_per_m2": -68.5, "asymmetry": 0.54, "Vzz_axis": "at 23° to its shortest bond (to O)", "isotope": "209Bi", "quadrupole_coupling_size_MHz": 699, "highest_NQR_line_MHz": 114}, "Mg": {"Vzz_1e21_V_per_m2": 0.89, "asymmetry": 0.94, "isotope": "25Mg", "quadrupole_coupling_size_MHz": 4.26, "highest_NQR_line_MHz": 1.14}, "P": {"Vzz_1e21_V_per_m2": -0.68, "asymmetry": 0.47}, "O1": {"Vzz_1e21_V_per_m2": 8.17, "asymmetry": 0.09, "isotope": "17O", "quadrupole_coupling_size_MHz": 5.05, "highest_NQR_line_MHz": 1.51}, "O2": {"Vzz_1e21_V_per_m2": 5.79, "asymmetry": 0.63, "isotope": "17O", "quadrupole_coupling_size_MHz": 3.58, "highest_NQR_line_MHz": 1.01}, "O3": {"Vzz_1e21_V_per_m2": 8.13, "asymmetry": 0.5, "isotope": "17O", "quadrupole_coupling_size_MHz": 5.03, "highest_NQR_line_MHz": 1.45}, "O4": {"Vzz_1e21_V_per_m2": 8.75, "asymmetry": 0.72, "isotope": "17O", "quadrupole_coupling_size_MHz": 5.42, "highest_NQR_line_MHz": 1.5}, "O5": {"Vzz_1e21_V_per_m2": 8.29, "asymmetry": 0.59, "isotope": "17O", "quadrupole_coupling_size_MHz": 5.13, "highest_NQR_line_MHz": 1.45}}}, "structure": {"cell": {"a": 5.245, "b": 11.228, "c": 7.515, "beta": 113.67}, "sites": [["Bi", "4e", 0.0754, 0.0977, 0.1897], ["Mg", "4e", 0.4426, 0.084, 0.8141], ["P", "4e", 0.199, 0.6515, 0.9781], ["O", "4e", 0.1185, 0.1711, 0.6142], ["O", "4e", 0.2389, 0.025, 0.9846], ["O", "4e", 0.28, 0.5793, 0.1669], ["O", "4e", 0.2958, 0.5827, 0.838], ["O", "4e", 0.3304, 0.7233, 0.5178]], "relaxed_in": "r²SCAN", "starting_structure": "a guess, made by putting other elements into another crystal's structure, and relaxing or resizing it with learned potentials"}, "ground_state": {"method": "r²SCAN", "program": "dft", "energy_above_hull_meV_per_atom": 0, "magnetic_order": "none"}, "notes_on_the_results": {"notes": ["By Löwdin's projections, Bi's p orbital along the axis of Vzz holds 0.64 electrons, and the two across it 0.48 each on average. These counts move charge from anions to cations, so they compare only between sites with like neighbours, and to about 0.03 electron. In our tests an imbalance of under 0.2 electron followed the gradient poorly.", "Where the asymmetry is near 1, Vzz's sign and axis say little.", "The remaining notes are on the crystal's structure and ground state.", "Without spin–orbit coupling, a wide gap in r²SCAN of an oxide of Bi is typically within about 10% of the measured edge of absorption."]}, "run_times": {"this_property": ["r²SCAN single point with electric field gradients (32 atoms, 96 k-points, 800 eV cutoff): 33 s on 16 vCPUs (AMD EPYC).", "r²SCAN single point (32 atoms, 96 k-points): 26 s on 16 vCPUs (AMD EPYC).", "Together these used 16 vCPU-minutes."]}}